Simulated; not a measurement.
{"formula": "C4H6N2O", "space_group": "C2/c", "property": "spin–orbit splittings at the band edges", "method": {"name": "r²SCAN with spin–orbit coupling", "program": "dft", "known_error": "In our tests on 11 semiconductors with no atom heavier than tellurium, r²SCAN's split-off energies were typically 5% under the measured ones (in Carrier and Wei, arXiv:cond-mat/0403409), while its gaps are usually too narrow, and its spin splittings have had only one test against measurement (Sakano et al., arXiv:1205.3005)."}, "notes": ["The bands, and so the gap, were made self-consistent with spin–orbit coupling, with no atom moved.", "The crystal has an inversion, which with time reversal keeps every level twofold, so no band's spins are split.", "The remaining notes are on the crystal's structure and ground state.", "In a crystal of molecules, the gap in r²SCAN+rVV10 was typically 35 to 45% narrower than by G₀W₀ in our tests."], "structure": {"cell": {"a": 13.871, "b": 6.988, "c": 11.411, "beta": 125.31}, "sites": [["C", "8f", 0.059, 0.2276, 0.4283], ["C", "8f", 0.1094, 0.2962, 0.5763], ["C", "8f", 0.1349, 0.3145, 0.781], ["C", "8f", 0.2092, 0.4039, 0.6642], ["H", "8f", 0.0377, 0.2294, 0.1365], ["H", "8f", 0.035, 0.0576, 0.8968], ["H", "8f", 0.0875, 0.3222, 0.3774], ["H", "8f", 0.1247, 0.3006, 0.8674], ["H", "8f", 0.2086, 0.0237, 0.1122], ["H", "8f", 0.2292, 0.0327, 0.3533], ["O", "8f", 0.1, 0.0381, 0.4309], ["N", "8f", 0.0641, 0.2397, 0.6512], ["N", "8f", 0.2234, 0.4143, 0.7933]], "relaxed_in": "r²SCAN+rVV10", "starting_structure": "a measured one from the Crystallography Open Database"}, "values": {"r²SCAN_gap_without_the_coupling_eV": 4.86, "r²SCAN_gap_with_the_coupling_eV": 4.86, "valence_top_at": "Γ", "conduction_bottom_at": "Γ", "valence_spin_splitting_meV": 0, "valence_spin_splitting_coefficient_α_eV_Å": 0, "conduction_spin_splitting_meV": 0, "conduction_spin_splitting_coefficient_α_eV_Å": 0}, "ground_state": {"method": "r²SCAN+rVV10", "program": "dft", "energy_above_hull_meV_per_atom": 193, "magnetic_order": "none"}, "notes_on_the_results": {"notes": ["Without the coupling, neither edge is a threefold level that lies clear of the other bands, so no split-off energy is given.", "The remaining notes are on the crystal's structure and ground state.", "Its volume ends 5% smaller than in the measured structure from which it began. The calculation leaves out thermal and zero-point expansion."]}, "run_times": {"this_property": ["r²SCAN single point, 2 runs (52 atoms): 5 s (24 k-points) and 11 s (100 k-points) on 16 vCPUs (Intel Xeon).", "r²SCAN single point with band energies, 2 runs (52 atoms, 24 k-points): 6 s (bands at 5 k-points) and 14 s (bands at 63 k-points) on 16 vCPUs (Intel Xeon).", "r²SCAN+SOC single point with band energies (52 atoms, 24 k-points, with a search for the band edges over many further k-points): 45 s on 16 vCPUs (Intel Xeon).", "Together these used 22 vCPU-minutes."]}}